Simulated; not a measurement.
{"formula": "PrMn2Si2", "space_group": "I4/mmm", "property": "Bader charges", "method": {"name": "r²SCAN, with Bader's analysis of the density", "program": "our DFT code", "known_error": "In our tests on ten compounds of lanthanides with 4f in the core, our DFT code's charge on the lanthanide was 0.03 to 0.08 e higher than VASP's, and no other element's differed by more."}, "notes": ["A Bader charge is not an oxidation state: in a salt it's usually smaller, and in an alloy it also counts how the atoms share the space.", "Our own script averages the atoms' charges, and gives any maximum of the density on a bond between two like atoms of a non-metal or metalloid to those atoms.", "Electrons between the atoms, as in an electride, count as an atom's unless the density has a maximum there.", "The remaining notes are on the crystal's structure and ground state.", "Pr is calculated as trivalent, with its 4f electrons held in the core, so their moment and levels are left out. Its PAW file is pslibrary's, regenerated with an added f projector that was set by agreement with VASP.", "r²SCAN can give a metal moments that are too large, or that the real one lacks, and can choose the wrong order.", "r²SCAN's large moments on Mn made several metals' volumes over 5% too large in our tests."], "caution": "The crystal's structure or ground state is in some doubt; see the notes after the results.", "structure": {"cell": {"a": 4.149, "c": 10.482}, "sites": [["Pr", "2a", 0, 0, 0], ["Mn", "4d", 0, 0.5, 0.25], ["Si", "4e", 0, 0, 0.382]], "relaxed_in": "r²SCAN", "starting_structure": "a measured one from the Crystallography Open Database"}, "values": {"mean_charges_e": {"Pr": 1.51, "Mn": 0.35, "Si": -1.1}, "mean_basin_volumes_Å3": {"Pr": 20.1, "Mn": 14.0, "Si": 21.1}}, "ground_state": {"method": "r²SCAN", "program": "our DFT code", "energy_above_hull_meV_per_atom": 0, "magnetic_order_without_4f_moments": "antiferromagnetic"}, "notes_on_the_results": {"notes": ["The remaining notes are on the crystal's structure and ground state.", "Its volume ends 6% larger than in the measured structure from which it began, which is beyond the usual error."]}, "run_times": {"this_property": ["Our DFT code, r²SCAN single point with Bader charges (5 atoms, 1,568 k-points, spin-polarised): 37 s on 4 vCPUs (AMD EPYC)."]}}